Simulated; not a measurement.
{"formula": "Cu2MgO4", "space_group": "I4_1/amd", "property": "elastic stiffness", "method": {"name": "r²SCAN, from the stresses under strains of about 1% with the atoms relaxed, at 0 K", "program": "dft", "known_error": "In our tests of r²SCAN on semiconductors and insulators without moments, the bulk modulus was typically 6% from the measured one (167 crystals), and the shear modulus 4%, mostly too high (57)."}, "notes": ["The constants are the independent ones, in Voigt's notation, with x along a and y in the plane of a and b.", "The first three moduli are a polycrystal's, as Hill's means of Reuss's and Voigt's bounds, and they give the sound speeds and the Debye temperature. The hydrostatic bulk modulus is a single crystal's, in the limit of zero pressure. The minimum conductivity is Cahill's estimate of what vibrations alone would carry in the same solid fully disordered, at high temperature, and isn't the crystal's.", "An elastically stable crystal can still have unstable vibrations.", "The remaining notes are on the crystal's structure and ground state.", "In our tests on oxides and fluorides of Cu or Ag that is beyond divalent, the gap in r²SCAN was typically 45 to 65% narrower than HSE06's, which may itself be too wide."], "caution": "Some of these results are doubtful; see the notes after them.", "values": {"bulk_modulus_GPa": 82.5, "shear_modulus_GPa": 29.3, "young_modulus_GPa": 78.7, "poisson_ratio": 0.34, "elastically_stable": true, "elastic_constants_GPa": {"C11": 263, "C12": 58.8, "C13": 45.8, "C33": 69.3, "C44": 29.1, "C66": 5.1}, "density_g_per_cm3": 4.55, "hydrostatic_bulk_modulus_GPa": 65.3, "bulk_modulus_bounds_GPa": [65.3, 99.7], "shear_modulus_bounds_GPa": [16.3, 42.4], "universal_anisotropy_index": 8.5, "bulk_over_shear_modulus": 2.81, "young_moduli_along_x_y_z_GPa": [230, 230, 56.3], "linear_compressibilities_along_x_y_z_per_TPa": [1.3, 1.3, 12.7], "longitudinal_sound_speed_km_per_s": 5.17, "transverse_sound_speed_km_per_s": 2.54, "mean_sound_speed_km_per_s": 2.85, "debye_temperature_K": 379, "minimum_lattice_thermal_conductivity_W_per_m_K": 1.1}, "structure": {"origin_choice": 2, "cell": {"a": 5.409, "c": 10.755}, "sites": [["Cu", "8c", 0, 0, 0], ["Mg", "4b", 0, 0.25, 0.375], ["O", "16h", 0, 0.0241, 0.7466]], "relaxed_in": "r²SCAN", "starting_structure": "a calculated one from the Materials Project"}, "ground_state": {"method": "r²SCAN", "program": "dft", "energy_above_hull_meV_per_atom": 46, "magnetic_order": "none"}, "notes_on_the_results": {"notes": ["The crystal is so anisotropic that its polycrystal's moduli are only a rough guide.", "The remaining notes are on the crystal's structure and ground state.", "Another structure of this formula, one from the Materials Project in space group I4_1/a, lies 35 meV per atom below the crystal."]}, "run_times": {"this_property": ["r²SCAN relaxation in a fixed cell for the elastic constants, 5 runs (14 atoms, 392 k-points): from 5 s (1 step) to 20 s (4 steps) on 16 vCPUs (AMD EPYC), summing to 77 s."]}}